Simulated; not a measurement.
{"formula": "Na6GaP3", "space_group": "P-1", "property": "relaxed structure and formation energy", "method": {"name": "r²SCAN", "program": "dft", "known_error": "On compounds other than oxides and halides in our tests, it missed measured formation enthalpies by 0.06 eV per atom and volumes by 1.6% on average. Its competing phases and elements may have used any of our builds. Put on one zero, their energies agreed within 0.13 meV per atom in nine of ten, but about one magnetic run in fifty ended in another state."}, "notes": ["A learned potential took the relaxation's first steps, and DFT finished it. No distortion of lower symmetry was looked for, except any that an order of spins or orbitals brings, so the crystal may be unstable against one.", "The hull is built from a list of measured and predicted phases of these elements, in the same method. Most of those were relaxed by a learned potential and then loosely by DFT, which in a few left the potential's cell as it was.", "A label such as Na1 counts that element's sites, in the structure's order.", "The gap in r²SCAN is typically 20 to 30% too narrow, by our tests."], "structure": {"cell": {"a": 7.894, "b": 7.956, "c": 16.793, "alpha": 94.3, "beta": 94.99, "gamma": 119.66}, "sites": [["Na", "2i", 0.0228, 0.3284, 0.0675], ["Na", "2i", 0.0432, 0.728, 0.3033], ["Na", "2i", 0.1031, 0.0809, 0.1963], ["Na", "2i", 0.1646, 0.4758, 0.4316], ["Na", "2i", 0.2102, 0.9281, 0.6975], ["Na", "2i", 0.2318, 0.2312, 0.5571], ["Na", "2i", 0.2449, 0.8724, 0.5013], ["Na", "2i", 0.2882, 0.6583, 0.8025], ["Na", "2i", 0.3103, 0.0191, 0.0582], ["Na", "2i", 0.3629, 0.7457, 0.1951], ["Na", "2i", 0.3715, 0.6261, 0.9991], ["Na", "2i", 0.4482, 0.4716, 0.3058], ["Ga", "2i", 0.29, 0.2916, 0.8742], ["Ga", "2i", 0.4529, 0.1238, 0.3745], ["P", "2i", 0.0113, 0.3178, 0.8815], ["P", "2i", 0.1544, 0.1142, 0.3798], ["P", "2i", 0.2405, 0.5944, 0.6182], ["P", "2i", 0.303, 0.0068, 0.8817], ["P", "2i", 0.4143, 0.4189, 0.1307], ["P", "2i", 0.4455, 0.8257, 0.371]], "relaxed_in": "r²SCAN", "before_relaxation": {"source": "a calculated one from the Open Quantum Materials Database", "space_group": "P-1", "cell": {"a": 7.945, "b": 7.984, "c": 16.868, "alpha": 94.16, "beta": 95.04, "gamma": 119.65}, "sites": [["Na", "2i", 0.0241, 0.335, 0.0696], ["Na", "2i", 0.0429, 0.7322, 0.3032], ["Na", "2i", 0.1066, 0.0863, 0.1976], ["Na", "2i", 0.1631, 0.477, 0.43], ["Na", "2i", 0.2097, 0.9271, 0.6975], ["Na", "2i", 0.2362, 0.2343, 0.5553], ["Na", "2i", 0.2439, 0.8719, 0.5013], ["Na", "2i", 0.2898, 0.6555, 0.8016], ["Na", "2i", 0.3017, 0.0209, 0.0558], ["Na", "2i", 0.3642, 0.7536, 0.1949], ["Na", "2i", 0.3705, 0.6273, 0.9976], ["Na", "2i", 0.4516, 0.4784, 0.3045], ["Ga", "2i", 0.2888, 0.2867, 0.8745], ["Ga", "2i", 0.4542, 0.128, 0.3747], ["P", "2i", 0.0106, 0.3145, 0.8818], ["P", "2i", 0.1549, 0.1178, 0.3794], ["P", "2i", 0.2382, 0.5902, 0.6178], ["P", "2i", 0.301, 0.0003, 0.8812], ["P", "2i", 0.4141, 0.4224, 0.1303], ["P", "2i", 0.4455, 0.8276, 0.3709]]}}, "values": {"formation_energy_eV_per_atom": -0.54, "energy_above_hull_meV_per_atom": 0, "cohesive_energy_eV_per_atom": 2.49, "band_gap_eV": 1.56, "gap_is_direct": false, "least_direct_gap_eV": 1.59, "density_g_per_cm3": 2.21, "volume_Å3_per_atom": 22.61, "magnetic_order": "none", "dimensions_of_bonding": 3, "is_polar": false, "nearest_neighbours_Å": {"Ga–P": 2.32, "Na–P": 2.86}, "neighbours": {"Na1 and Na4": "4 P at 2.88 to 3.12 Å and 1 Na at 3.00 to 3.01 Å [NaP₄ tetrahedron, angles 103 to 118°]", "Na2, Na5 and Na8": "4 P at 2.86 to 3.06 Å [NaP₄, with angles of 85 to 119°]", "Na3": "4 P at 2.98 to 3.07 Å [NaP₄, with angles of 86 to 117°]", "Na6 and Na9": "4 P at 2.95 to 3.27 Å and 3 Na at 2.99 to 3.16 Å [NaP₄ tetrahedron, uneven bonds, angles 102 to 118°]", "Na7 and Na11": "4 P at 2.92 to 3.17 Å, 2 Na at 2.99 to 3.01 Å and 2 Ga at 3.02 to 3.04 Å", "Na10": "4 P at 2.89 to 2.96 Å [NaP₄, with angles of 86 to 118°]", "Na12": "4 P (1 at 2.91, 2 at 2.96 and 1 at 3.08 Å), 1 Na at 3.09 Å and 1 Ga at 3.09 Å [NaP₄, with angles of 87 to 117°]", "Ga1": "3 P (1 at 2.32, 1 at 2.33 and 1 at 2.35 Å) [GaP₃ trigonal plane]", "Ga2": "3 P (2 at 2.33 and 1 at 2.34 Å) and 3 Na (1 at 3.02, 1 at 3.04 and 1 at 3.09 Å) [GaP₃ trigonal plane]", "P1, P2, P3, P4, P5 and P6": "1 Ga at 2.32 to 2.35 Å and 8 Na at 2.86 to 3.27 Å"}, "lowest_mixture_of_other_formulas": [{"formula": "Na3GaP2", "space_group": "P2_1/c", "share_of_atoms": 0.6, "formation_energy_eV_per_atom": -0.542, "structure_is_by_analogy": true}, {"formula": "Na3P", "space_group": "P6_3/mmc", "share_of_atoms": 0.4, "formation_energy_eV_per_atom": -0.469, "structure_is_from": "the Materials Project"}], "energy_above_that_mixture_meV_per_atom": -27}, "notes_on_the_results": {"notes": ["Through its 4 P, each Na shares edges with 5 to 6 Na and 0 to 2 Ga, and corners with 16 to 18 Na (Na–P–Na 65 to 174°) and 0 to 4 Ga. Through its 3 P, each Ga shares edges with 5 Na, and corners with 14 Na.", "The formation energy is relative to bcc Na, α-Ga and black P (measured enthalpies usually start from red P or else from white P, which lies higher).", "Another structure of this formula, one from the Materials Project in space group P1, lies 1 meV per atom above the crystal, which counts as a tie, and has nearly the same volume.", "No moments survive from a start with parallel spins.", "The band gap is indirect, from the zone-boundary point k = (0.5, −0.5, 0) to Γ. The least direct gap lies at Γ. Here k is in the reciprocal axes of the conventional cell."]}, "run_times": {"relaxation_and_ground_state": ["The learned potential PET-MAD, first guess at the structure, which DFT may not use (40 atoms): 14 s on 4 vCPUs (AMD EPYC).", "r²SCAN single point, 2 runs (40 atoms): 20 s (12 k-points, spin-polarised) and 22 s (60 k-points) on 16 vCPUs (AMD EPYC).", "r²SCAN relaxation (40 atoms, 12 k-points, 4 steps): 22 s on 16 vCPUs (AMD EPYC).", "r²SCAN single point with band energies, 3 runs (40 atoms, 12 k-points): from 14 s (bands at 15 k-points) to 26 s (bands at 55 k-points) on 16 vCPUs (AMD EPYC), summing to 63 s.", "Together these used 35 vCPU-minutes."]}}